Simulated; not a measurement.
{"formula": "Ba3Al2P4", "space_group": "Pnma", "property": "Bader charges", "method": {"name": "r²SCAN+rVV10, with Bader's analysis of the density", "program": "our DFT code", "known_error": "In our tests on over 100 crystals, our DFT code's and VASP's mean charges of an element differed by 0.01 e in the median, and by about 0.3 e at most, in perchlorates, where our DFT code's match a calculation with all the electrons."}, "notes": ["A Bader charge is not an oxidation state: in a salt it's usually smaller, and in an alloy it also counts how the atoms share the space.", "Our own script averages the atoms' charges, and gives any maximum of the density on a bond between two like atoms of a non-metal or metalloid to those atoms.", "The remaining notes are on the crystal's structure and ground state.", "The gap in r²SCAN+rVV10 is typically 20 to 30% too narrow, by our tests."], "values": {"mean_charges_e": {"Ba": 1.35, "Al": 2.13, "P": -2.08}, "mean_basin_volumes_Å3": {"Ba": 27.7, "Al": 6.5, "P": 36.7}}, "structure": {"cell": {"a": 7.264, "b": 11.532, "c": 11.602}, "sites": [["Ba", "4c", 0.0963, 0.25, 0.2341], ["Ba", "8d", 0.0784, 0.0772, 0.8614], ["Al", "8d", 0.0582, 0.125, 0.536], ["P", "4c", 0.3074, 0.25, 0.4721], ["P", "4c", 0.4096, 0.25, 0.8308], ["P", "8d", 0.1531, 0.5568, 0.6128]], "relaxed_in": "r²SCAN+rVV10", "starting_structure": "a calculated one from the Materials Project"}, "ground_state": {"method": "r²SCAN+rVV10", "program": "our DFT code", "energy_above_hull_meV_per_atom": 0, "magnetic_order": "none"}, "notes_on_the_results": {"notes": ["The remaining notes are on the crystal's structure and ground state.", "An estimate puts this formula's other structure higher. It rests on a stored DFT result in our DFT code's r²SCAN, shifted by a fit to the scale of our DFT code's r²SCAN+rVV10. Only the shift depends on a structure that a learned potential relaxed."]}, "run_times": {"this_property": ["Our DFT code, r²SCAN+rVV10 single point with Bader charges (36 atoms, 54 k-points): 27 s on 16 vCPUs (AMD EPYC)."]}}